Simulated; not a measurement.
{"formula": "La3PS6", "space_group": "Cmc2_1", "property": "spin–orbit splittings at the band edges", "method": {"name": "r²SCAN with spin–orbit coupling", "program": "dft", "known_error": "In our tests on 11 semiconductors with no atom heavier than tellurium, r²SCAN's split-off energies were typically 5% under the measured ones (in Carrier and Wei, arXiv:cond-mat/0403409), while its gaps are usually too narrow, and its spin splittings have had only one test against measurement (Sakano et al., arXiv:1205.3005)."}, "notes": ["The bands, and so the gap, were made self-consistent with spin–orbit coupling, with no atom moved.", "Coordinates of k are in the reciprocal axes of the conventional cell.", "The remaining notes are on the crystal's structure and ground state.", "The gap in r²SCAN+rVV10 is typically 20 to 30% too narrow, by our tests."], "values": {"r²SCAN_gap_without_the_coupling_eV": 2.12, "r²SCAN_gap_with_the_coupling_eV": 2.12, "valence_top_at": "near k = (0, 0, 0.29)", "conduction_bottom_at": "near k = (0, 1, 0.25)", "valence_spin_splitting_meV": 0, "conduction_spin_splitting_meV": 0}, "structure": {"cell": {"a": 10.975, "b": 13.495, "c": 7.263}, "sites": [["La", "4a", 0, 0.1037, 0], ["La", "8b", 0.1888, 0.3972, 0.0626], ["P", "4a", 0, 0.3225, 0.6488], ["S", "4a", 0, 0.281, 0.2038], ["S", "4a", 0, 0.4664, 0.7911], ["S", "8b", 0.153, 0.2478, 0.7661], ["S", "8b", 0.1618, 0.0193, 0.2818]], "relaxed_in": "r²SCAN+rVV10", "starting_structure": "a calculated one from the Alexandria database"}, "ground_state": {"method": "r²SCAN+rVV10", "program": "dft", "energy_above_hull_meV_per_atom": 111, "magnetic_order": "none"}, "notes_on_the_results": {"notes": ["Without the coupling, neither edge is a threefold level that lies clear of the other bands, so no split-off energy is given.", "Spins at the valence edge: the band's two branches lie within 1 meV of each other. The edge lies 0.180 Å⁻¹ from the zone-boundary point k = (0, 0, 0.5), where time reversal makes them meet, and 144 meV higher than the band there. That is more than the splitting, so the edge has been moved by something else, and no linear coefficient describes it.", "Spins at the conduction edge: the band's two branches lie within 1 meV of each other. The edge is a valley away from the k-points at which time reversal makes them meet, so it has no linear coefficient."]}, "run_times": {"this_property": ["r²SCAN single point (20 atoms, 24 k-points): 18 s on 4 vCPUs (AMD EPYC).", "r²SCAN single point (20 atoms, 105 k-points): 15 s on 16 vCPUs (AMD EPYC).", "r²SCAN single point with band energies, 3 runs (20 atoms, 24 k-points): from 14 s (bands at 28 k-points) to 19 s (bands at 47 k-points) on 16 vCPUs (AMD EPYC), summing to 50 s.", "r²SCAN+SOC single point with band energies (20 atoms, 24 k-points, with a search for the band edges over many further k-points): 2.5 min on 16 vCPUs (AMD EPYC).", "Together these used 58 vCPU-minutes."]}}